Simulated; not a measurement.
{"fragment": "SiH2CH3", "formula": "SiCH5", "face": "CoSi₂(110)", "about": "Part of a network of reactions for the thermal atomic layer deposition of CoSi2 on itself. The slab was cut from the crystal at rev-vdW-DF2's lattice (a = 5.349 Å), and is 7.6 Å thick, with its lowest 60% of atoms held and Co and Si outermost. In rev-vdW-DF2 its surface energy is 16% above that of the lowest face that was tried, (111), at chemical potentials midway between those of the film's equilibria with its two neighbouring solids. In rev-vdW-DF2's tests of this slab with Cl, CO and an adatom, a finer k-mesh than the energies' moved an energy of adsorption by up to 0.03 eV (1.8%), a wider cell (where the site was the same) by 0.02 eV (1.3%), and more held layers by 0.03 eV (1.8%), where the percentages are of those energies' mean size.", "method": "Plane-wave PAW DFT. rev-vdW-DF2 made the structures and vibrations, from starts that learned potentials proposed, and r²SCAN+rVV10, optB88-vdW and RPBE are single points on those structures. optB88-vdW is close kin to rev-vdW-DF2, so their agreement shows little, and RPBE has no dispersion, so it binds large fragments too weakly. A star marks what is adsorbed. Each fragment is alone in its cell on a clean face, where a film that grows is crowded and rough. Energies are electronic, with no zero-point energy unless they say so. The slab is Co30Si60, with its lowest 54 atoms held, in a cell of 1.21 nm² by 25 Å, with a dipole correction. Its k-mesh is 2×2 shifted for structures and 3×3 shifted for energies, which are extrapolated from a Gaussian smearing of 0.2 eV. Each energy had a search for lower electronic states. rev-vdW-DF2's also tested for a magnet, and the other methods have spin only where it found one. Free molecules and solids were relaxed in rev-vdW-DF2 too, in cells and meshes of their own, and each method has one cutoff for them and the slab. Atoms count as bonded within 1.22 times the sum of their covalent radii plus 0.1 Å, and hollows of different stacking aren't told apart. Wavenumbers are with the slab held still, so by the reduced mass the stretch of a bond to one of its atoms is too low, by up to about half where that atom is much the lighter.", "search": "The learned potential PET-MAD relaxed 40 starts, which were made by docking it at random sites. It then tried 16 changes to the lowest. Another learned potential relaxed 96 more starts. DFT relaxed 2 of the proposed structures.", "known_errors": ["Against 9 binding energies of H, O and small molecules on Ru, Rh and Ir, derived from measurements, the mean absolute error was 0.33 eV (29% of the mean size) in rev-vdW-DF2, 0.49 (43%) in r²SCAN+rVV10, 0.33 (29%) in optB88-vdW and 0.29 (25%) in RPBE. In rev-vdW-DF2, all of them were too strong. RPBE's error is mostly that of NH₃ and two alkanes, which it binds too weakly or not at all. In rev-vdW-DF2, 7 differences between them of over 0.2 eV (0.61 on average) were 25% off, and 100% had the right sign. So rev-vdW-DF2 missed our pass mark (0.2 eV and 25%, with differences under 50% off and 85% right in sign). Trends between faces are barely tested. No measured case had a halogen, a precursor or a large ligand, or was on Mo or a compound.", "A random 75 early fragments were searched again, about three times as hard and from another seed. In rev-vdW-DF2 that found a state over 0.1 eV lower (3% of a mean formation energy) in 6 of them, by at most 0.8 eV. The larger ones among them had had about 50 to 65 starts on PET-MAD, where later ones have 112."], "formation_energy_eV": {"reaction": "CH4(g) + SiH4(g) → SiH2CH3* + 1.5 H2(g)", "rev-vdW-DF2": -0.89, "r²SCAN+rVV10": -1.08, "optB88-vdW": -0.82, "RPBE": -0.26, "range": "0.82 eV, 108% of their mean size (0.26 eV without RPBE)", "signs": "agree"}, "in_rev-vdW-DF2": {"bonded": "Si to 1 Co and 1 Si; H to 1 Co", "bonds_to_the_slab_Å": {"Si5–Si(s)": [2.35], "Si5–Co(s)": [2.36], "H6–Co(s)": [1.61]}, "own_bonds_Å": {"C1–H2": 1.1, "C1–H3": 1.1, "C1–H4": 1.1, "C1–Si5": 1.88, "Si5–H6": 1.68, "Si5–H7": 1.49}, "bader_charge_e": 0.08, "bader_charges_e": {"C1": -0.71, "H2": 0.02, "H3": 0.03, "H4": 0.03, "Si5": 1.87, "H6": -0.5, "H7": -0.65}, "work_function_eV": {"clean": 5.09, "with_it": 4.68}, "d_band_centre_of_the_bonded_atoms_when_clean_eV": -1.17, "largest_move_of_a_slab_atom_Å": 0.19, "wavenumbers_cm-1": "63 99 153 167 199 297 465 614 664 690 754 862 1180 1230 1398 1400 1543 2143 2938 3018 3028", "poses_and_their_eV_above_it_on_the_structures_mesh": [["Si to 1 Co and 1 Si; H to 1 Co", 0.0], ["Si to 1 Co and 1 Si; H to 1 Co", 0.02]], "structure_Å": "C1 0.00 0.00 3.40; H2 0.10 0.71 4.23; H3 1.00 -0.28 3.05; H4 -0.50 -0.90 3.77; Si5 -1.01 0.77 2.01; H6 -0.12 2.17 1.76; H7 -2.36 1.16 2.49; Co(s) -0.13 1.95 0.16; Si(s) -0.76 -0.44 0.01"}, "run_times": ["a search for a fragment's poses with the learned potential PET-MAD (97 atoms): 282 s on 16 vCPUs (AMD EPYC).", "relaxations with a learned potential, and not DFT (97 atoms): 17 s on one shared H100.", "rev-vdW-DF2 relaxation of a slab, 3 runs (90 to 97 atoms): 25 to 215 s each on 16 vCPUs (AMD EPYC, Intel Xeon).", "rev-vdW-DF2 single point on a slab, with a search for lower electronic states, 3 runs (90 to 97 atoms): 59 to 470 s each on 16 vCPUs (AMD EPYC, Intel Xeon).", "r²SCAN+rVV10 single point on a slab, with a search for lower electronic states, 2 runs (90 to 97 atoms): 132 to 165 s each on 16 vCPUs (AMD EPYC).", "optB88-vdW single point on a slab, with a search for lower electronic states, 2 runs (90 to 97 atoms): 101 to 154 s each on 16 vCPUs (Intel Xeon).", "RPBE single point on a slab, with a search for lower electronic states, 2 runs (90 to 97 atoms): 38 to 62 s each on 16 vCPUs (AMD EPYC, Intel Xeon).", "rev-vdW-DF2 force constants of an adsorbate by finite differences in the DFT code, 2 runs (97 atoms): 352 to 750 s each on 16 vCPUs (AMD EPYC, Intel Xeon)."]}